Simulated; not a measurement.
{"formula": "Tl8HgO4", "space_group": "C2/m", "property": "Bader charges", "method": {"name": "r²SCAN+rVV10, with Bader's analysis of the density", "program": "our DFT code", "known_error": "In our tests on over 100 crystals, our DFT code's and VASP's mean charges of an element differed by 0.01 e in the median, and by about 0.3 e at most, in perchlorates, where our DFT code's match a calculation with all the electrons."}, "notes": ["A Bader charge is not an oxidation state: in a salt it's usually smaller, and in an alloy it also counts how the atoms share the space.", "Our own script averages the atoms' charges, and gives any maximum of the density on a bond between two like atoms of a non-metal or metalloid to those atoms.", "Electrons between the atoms, as in an electride, count as an atom's unless the density has a maximum there.", "The values leave out spin–orbit coupling."], "caution": "The crystal's structure or ground state is in some doubt; see the notes after the results.", "values": {"mean_charges_e": {"Tl": 0.61, "Hg": -0.12, "O": -1.18}, "mean_basin_volumes_Å3": {"Tl": 30.2, "Hg": 38.0, "O": 13.0}}, "structure": {"cell": {"a": 12.113, "b": 7.036, "c": 9.944, "beta": 126.33}, "sites": [["Tl", "4i", 0.1766, 0, 0.6903], ["Tl", "4i", 0.3259, 0, 0.3087], ["Tl", "8j", 0.075, 0.2573, 0.314], ["Hg", "2a", 0, 0, 0], ["O", "4h", 0, 0.2437, 0.5], ["O", "4i", 0.2405, 0, 0.4868]], "relaxed_in": "r²SCAN+rVV10", "starting_structure": "a calculated one from the Alexandria database"}, "ground_state": {"method": "r²SCAN+rVV10", "program": "our DFT code", "energy_above_hull_meV_per_atom": 58, "magnetic_order": "none"}, "notes_on_the_results": {"notes": ["The basins leave out 3% of the cell, where the density is under 0.001 electrons per bohr³.", "The remaining notes are on the crystal's structure and ground state.", "The ground state's bands, in r²SCAN+rVV10, touch or overlap only slightly, and that functional can close a real gap."]}, "run_times": {"this_property": ["Our DFT code, r²SCAN+rVV10 single point with Bader charges (13 atoms, 108 k-points): 15 s on 16 vCPUs (Intel Xeon)."]}}